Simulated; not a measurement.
{"what": "Modifying a surface, as before an etch: added HCl, on AlN(0001), with OH on three in four of the top Al atoms and H₂O on the rest", "coverage": "6 HCl molecules in the cell, which is 6.0 per nm², or 1/2 for each (1×1) cell of the unreconstructed face", "series": "The coverage changes, through 1, 2, 4, 6 and 8 in the cell.", "method": "Plane-wave PAW DFT in our DFT code, with a smooth cutoff centred on 570 eV, a Γ-centred 2×2 mesh, a dipole correction, and Gaussian smearing of 0.02 eV, extrapolated to zero. Slabs and gases were relaxed in r²SCAN+rVV10. RPBE, rev-vdW-DF2 and HSE06 are single points on the r²SCAN+rVV10 structures and lattice, and of those only rev-vdW-DF2 has dispersion. The cell keeps the untreated lattice, so a modified layer can be strained. Energies have no zero-point, thermal or spin–orbit terms, and none is a barrier. Each slab's energy had a search for lower electronic states, spin-polarised ones included (a lighter one in HSE06). Each gas is the lowest of a few shapes, in each functional's own lowest spin, which needn't be the measured ground state.", "starting_surface": "Al₄₈H₂₄N₄₈O₁₂, over 100.1 Å². The slab was cut from the bulk crystal, with 4 bilayers, and H on three in four of the back's N atoms, which fills its bands. The lowest 2 bilayers and those H are held. The top's arrangement is the lowest in DFT of several that annealing with the learned potential PET-MAD-S proposed. The slab is undoped, so the field of the crystal's spontaneous polarisation isn't screened by carriers. Its lowest empty level lies at its back, which narrows its gap and can take an adsorbate's electron.", "search": "Basin hopping with short anneals, on the learned potentials PET-MAD-XS and PET-MAD-S (1.6), which have no spin, tried 10,997 structures, with the added atoms on the surface, in its bonds and beneath it. From the lowest, 200 more were tried on another learned potential. The lowest structures at a neighbouring coverage (after a further search) and with other added elements were also tried here, first on a learned potential. The structure shown was missed by this coverage's own search, and found by a further search from a neighbouring coverage's lowest. The surface's own atoms could move, but none was added or lost. A structure didn't count if a molecule had come off (but for a hydride that hydrogen bonds hold), if two like added atoms had bonded, if one lay among the held atoms, or if it stood over 6 Å above the starting top. DFT calculated 28 of them and relaxed 24, with PET-MAD-S choosing the optimiser's steps. The lowest in this cell needn't be the real surface's form, nor one that it can reach.", "known_errors": "This surface's values haven't been checked against measurements. On elemental metals, r²SCAN+rVV10 overbound 14 measured adatoms by a mean 12% of their bonds (0.41 eV), and RPBE erred by 5%. Against nine measured enthalpies of reactions among main-group gases, the bare electronic energies were off by a mean 2% (0.16 eV) in r²SCAN+rVV10, 8% in RPBE, 5% in rev-vdW-DF2 and 2% in HSE06. Against four of tungsten's fluorides, which also lack spin–orbit coupling, r²SCAN+rVV10 overbound by a mean 7% (0.9 eV). Removal energies haven't been checked against measurements, and aren't etch rates. They can jump by several eV between coverages, with how well the hole heals. Of about 1,600 whose remaining atoms another calculation also reached, a fifth were over 10% lower with the rest in its lowest known form. RPBE's removal energies can be far below the others'. In one test each on Si, TiN and HfO₂, relaxing the slabs in RPBE at its own volume raised them by 1, 5 and 19% (up to 0.65 eV), which closed under a fifth of that difference. A second search, twice as hard and from another seed, ended over 0.05 eV a cell above or below the first in 3 of 78 plain overlayers, and in 33 of 76 rebuilt layers. Those 33 differed by a median 3% of the mean reaction energy (0.04 eV), and four by over 10%. On the same structures and one k-point, VASP differed from our DFT code by a mean 0.7% in both 173 reaction energies (0.01 eV) and 100 removal energies (0.03 eV). Lower structures can still have been missed. A rebuilt layer's shift of levels depends on the structure that its search ended in, which all the methods share. In 76 such layers a second search moved it by a mean 22% (0.24 eV) in r²SCAN+rVV10, and by up to 2 eV, with a change of sign. It moved 78 plain overlayers' shifts by a mean 4%, and seven of those by 0.05 to 0.5 eV.", "lowest_structure_in_r²SCAN+rVV10": "Back bonds broken in the cell: 9. Added atoms that lie beneath a neighbour, other than H on N, O or a halogen: 0. Atoms other than H, N, O, S and halogens that lie over 1.2 Å from the starting places that they best match: 3 Al (up to 4.6 Å; 3 lifted by over 1.5 Å, and at most 2.9). Still whole: 0 of the 6 HCl. New bonds to the starting surface's terminal groups aren't counted, though those can take part.", "reaction_energies_eV (negative is downhill)": [{"reaction": "HCl(g) → HCl(surface, split or whole)", "methods_on_its_sign": "they agree"}], "taking_off_an_atom": {"about": "The energy to take one atom of the surface into the gas, alone or with ligands from within 5 Å. PET-MAD-S ranked up to 12 unlike atoms that have enough within that reach, mostly with only their own and the nearest others, and DFT relaxed what the easiest of those left behind. That had no further search, so each value is an upper bound on its reaction's energy in this cell. A lone atom was taken from a modified site. Bonds and moves are net changes, since a like atom can drop into the hole. Only these products were tried.", "from_this_surface": [{"leaves_as": "AlCl₃(g)", "its_unpaired_electrons_in_r²SCAN+rVV10": 0, "energy_eV": {"RPBE": 1.39, "rev-vdW-DF2": 3.11, "HSE06": 2.43}, "methods_on_the_sign": "they agree", "bonds_cut": {"Al–O": 2, "Al–Cl": 1}, "net_bonds_gained_by_the_rest": {"Al–O": 1}, "its_ligands": "It had 2 of its 3 ligands, and took 1 from other atoms.", "atoms_tried": 3, "largest_move_of_the_rest_Å": 3.61}, {"leaves_as": "NH₃(g)", "its_unpaired_electrons_in_r²SCAN+rVV10": 0, "energy_eV": {"RPBE": 0.04, "rev-vdW-DF2": 0.84, "HSE06": 0.68}, "methods_on_the_sign": "they agree", "bonds_cut": {"Al–N": 3, "N–H": 3, "O–H": 1}, "net_bonds_gained_by_the_rest": {"Al–O": 2, "N–H": 1}, "its_ligands": "It had 1 of its 3 ligands, but by the net change it left 1 of those behind, and took 3 from other atoms.", "atoms_tried": 9, "largest_move_of_the_rest_Å": 3.65}]}, "the_modified_layer": {"about": "All in r²SCAN+rVV10, as means over each group. For the surface's own atoms, two numbers are the values before and after the modification. Bonds are judged by distance. A back bond joins two of the starting surface's atoms, other than H and terminal groups, and counts as broken once it's 25% longer or another atom has gone into it. ICOHP (more negative for a stronger covalent bond, and not a bond energy) and the bond order ICOBI come from our DFT code's own, still provisional projection, and compare only between bonds of the same elements. Bader's charges are left out where their basins are in doubt. Löwdin's depend on the projection, and show only trends. The starting surface already has atoms like the added ones, so which count as added, here and in the structure, goes only by matching their places, and differs from the net change. That also counts any contact that has only slipped across our limit for a bond, with hardly a move.", "added_atoms": [{"atoms": "6 Cl, bonded to 1 Al", "height_over_those_Å": 1.42, "Bader_charge_e": -0.82, "Löwdin_charge_e": -0.34, "Cl–Al": {"length_Å": 2.202, "range_Å": [2.14, 2.26], "ICOHP_eV": -6.34, "ICOBI": 0.72}}, {"atoms": "5 H, bonded to 1 N", "height_over_those_Å": 0.45, "Bader_charge_e": 0.38, "Löwdin_charge_e": 0.29, "H–N": {"length_Å": 1.02, "ICOHP_eV": -9.24, "ICOBI": 0.84}}, {"atoms": "1 H, bonded to 1 O", "height_over_those_Å": 0.43, "Bader_charge_e": 0.61, "Löwdin_charge_e": 0.41, "H–O": {"length_Å": 0.973, "ICOHP_eV": -9.1, "ICOBI": 0.77}}], "net_change_in_the_count_of_H_atoms, by_their_bonds_to_atoms_other_than_H": {"H on N": 7, "H on O": -1}, "lowest_and_highest_added_atom_over_the_starting_top_Å": [-2.61, 2.37], "mean_distance_to_the_nearest_like_added_atom_Å": {"Cl": 3.52, "H": 2.55}, "the_surface's_atoms": [{"atoms": "1 Al, bonded to 1 Cl of the added atoms", "rise_Å": 0.03, "Bader_charge_e": [2.52, 2.5], "change_of_Löwdin_charge_e": -0.09, "back_bonds_an_atom": {"before": 3.0, "kept": 3.0}, "kept_back_bonds": {"to": "N", "length_Å": [1.895, 1.871], "ICOHP_eV": [-5.58, -5.54], "ICOBI": [0.6, 0.606]}}, {"atoms": "1 lifted Al, bonded to 1 Cl of the added atoms", "rise_Å": 2.86, "Bader_charge_e": [2.52, 2.6], "change_of_Löwdin_charge_e": 0.06, "back_bonds_an_atom": {"before": 3.0, "kept": 0.0, "broken": 3.0}}, {"atoms": "2 lifted Al, bonded to 2 Cl of the added atoms", "rise_Å": 2.67, "Bader_charge_e": [2.52, 2.54], "change_of_Löwdin_charge_e": -0.06, "back_bonds_an_atom": {"before": 3.0, "kept": 0.0, "broken": 3.0}}, {"atoms": "5 N, bonded to 1 H of the added atoms", "rise_Å": -0.03, "Bader_charge_e": [-2.49, -2.04], "change_of_Löwdin_charge_e": 0.06, "back_bonds_an_atom": {"before": 4.0, "kept": 2.6, "broken": 1.4}, "kept_back_bonds": {"to": "Al", "length_Å": [1.89, 1.862], "ICOHP_eV": [-5.7, -6.01], "ICOBI": [0.616, 0.638]}}, {"atoms": "1 lifted O, bonded to 1 H of the added atoms", "rise_Å": 2.42, "Bader_charge_e": [-1.43, -1.23], "change_of_Löwdin_charge_e": 0.1}], "broken_back_bonds_in_the_cell": 9, "held_by_hydrogen_bonds_alone": {"H₂O": 1}}, "levels_eV": {"about": "The edges are the highest filled and lowest empty levels on the mesh, from the vacuum over the top face. The whole slab's are often states of its untreated back, so the upper half's take only levels with a third or more of their weight above about the starting slab's middle, and can jump by 1 eV or more as a level crosses that share. They are a thin slab's, which may be surface states, and aren't the bulk's ionisation energy or electron affinity.", "edges": {"r²SCAN+rVV10": {"before": {"whole_slab": [-6.9, -3.38], "upper_half": [-6.9, -1.67]}, "after": {"whole_slab": [-7.13, -4.65], "upper_half": [-7.13, -2.8]}}, "HSE06": {"before": {"whole_slab": [-7.54], "upper_half": [-7.54, -1.61]}, "after": {"whole_slab": [-7.78, -4.78], "upper_half": [-7.78, "none near the gap"]}}}, "rise_of_the_vacuum_level_over_the_held_atoms'_potential": {"rev-vdW-DF2": 1.2, "HSE06": 1.28}}, "other_structures": {"others_that_r²SCAN+rVV10_relaxed_to_within_0.01_to_0.2_eV_a_cell": 1, "some_with_other_sites_or_bonds (which needn't be the next lowest)": [{"r²SCAN+rVV10_energy_above_this_one_eV_a_cell": 0.27, "added_atoms": "5 Cl bonded to 1 Al; 4 H bonded to 1 N; 2 H bonded to 1 O; 1 Cl held by hydrogen bonds alone. Broken bonds of the surface's own: 9."}, {"r²SCAN+rVV10_energy_above_this_one_eV_a_cell": 1.98, "added_atoms": "3 Cl bonded to 1 Al; 3 Cl held by hydrogen bonds alone; 3 H bonded to 1 N; 3 H bonded to 1 O. Broken bonds of the surface's own: 3."}, {"r²SCAN+rVV10_energy_above_this_one_eV_a_cell": 2.14, "added_atoms": "3 Cl bonded to 1 Al; 3 H bonded to 1 N; 2 Cl held by hydrogen bonds alone; 2 H bonded to 1 O; 1 Cl bonded to 1 H; 1 H bonded to 1 Cl. Broken bonds of the surface's own: 3."}]}, "structure": {"about": "Relaxed in r²SCAN+rVV10, in Cartesian Å, and without its 57 deepest atoms.", "cell": [[10.752, 0.0, 0.0], [-5.376, 9.311, 0.0], [0.0, 0.0, 31.0]], "added": ["Cl -0.93 6.11 15.74", "H -1.44 2.50 15.68", "Cl 4.65 8.56 15.54", "Cl 7.49 1.17 15.23", "Cl 3.86 3.01 15.23", "Cl 1.82 5.89 13.59", "Cl 6.96 6.37 13.26", "H 0.53 5.13 11.08", "H 2.98 5.80 10.94", "H -1.29 3.75 10.86", "H 3.88 3.89 10.76", "H 5.43 4.83 10.76"], "others": ["H 4.20 0.08 15.53", "H -0.72 3.86 15.50", "H 0.76 2.07 15.32", "H 0.92 0.52 15.31", "O -0.68 2.92 15.25", "O 1.43 1.35 15.20", "O -1.75 9.25 14.77", "H -1.28 8.66 14.11", "Al 2.84 1.51 13.94", "Al 8.83 0.00 13.83", "Al -0.35 6.13 13.68", "H 7.19 2.60 13.57", "H -0.91 2.17 13.46", "H 1.97 3.69 13.36", "H 4.90 7.46 13.36", "H -3.49 8.64 13.29", "H 5.02 2.14 13.25", "H 1.14 8.74 13.16", "H -1.86 4.43 13.12", "O 9.64 1.39 12.90", "O 1.92 2.83 12.89", "O -0.67 7.67 12.89", "O 7.01 3.21 12.85", "O 1.99 0.18 12.83", "O -1.00 4.75 12.82", "O 4.34 8.02 12.80", "O 4.39 1.55 12.79", "O 1.96 9.08 12.75", "Al -0.89 7.82 11.16", "Al 7.14 3.08 11.15", "Al 1.76 3.06 11.11", "Al 7.13 6.26 11.09", "Al 9.86 1.50 11.09", "Al 1.81 0.01 11.05", "Al 4.46 7.76 11.04", "Al 4.51 1.53 11.03", "Al 1.82 9.31 10.98", "H -1.40 5.55 10.93", "H 1.35 7.02 10.76", "N 0.88 1.52 10.49", "N -4.48 7.80 10.47", "N -1.86 6.34 10.46", "N 8.90 2.99 10.46", "N 6.28 1.54 10.46", "N 3.60 0.00 10.45", "N 6.40 4.67 10.44", "N 8.97 0.01 10.43", "N 3.74 6.23 10.42", "N 0.98 4.52 10.42", "N 3.53 2.99 10.41", "N 0.84 7.84 10.40", "Al 0.89 4.67 8.62", "Al 3.58 6.18 8.61", "Al 0.89 1.56 8.59", "Al 6.27 7.77 8.57", "Al -1.78 3.11 8.57", "Al -1.79 6.21 8.56", "Al -1.79 9.31 8.56", "Al 6.28 1.56 8.56", "Al 6.27 4.66 8.55", "Al 3.59 9.30 8.55", "Al 3.57 3.11 8.53", "Al 0.90 7.74 8.53", "N -0.91 4.66 7.97", "N 1.79 0.01 7.96", "N -3.58 6.21 7.96", "N 7.17 3.11 7.95", "N 4.48 1.55 7.95", "N 4.48 7.75 7.95", "N 7.17 0.00 7.95", "N -0.89 1.55 7.95", "N 1.78 3.10 7.95", "N 4.49 4.64 7.95", "N 1.79 6.21 7.94", "N -0.90 7.76 7.94"]}, "run_times": ["r²SCAN+rVV10 relaxation of the starting surface in our DFT code, with other functionals' single points (132 atoms): 369 s on 16 vCPUs (AMD EPYC).", "r²SCAN+rVV10 relaxations of a gas in our DFT code, with other functionals' single points, 3 runs (2 to 4 atoms): 56 to 291 s each on 8 vCPUs (AMD EPYC).", "r²SCAN+rVV10 relaxations with the treatment undone, in our DFT code (132 atoms): 114 s on 16 vCPUs (Intel Xeon 6975P-C).", "HSE06 single points in our DFT code, from r²SCAN+rVV10's states, 2 runs (132 to 144 atoms): 39 to 75 s each on one H100.", "basin hopping on the learned potentials PET-MAD-XS and PET-MAD-S (1.6), 7 runs (144 atoms): 2,979 to 7,796 s each on 16 vCPUs (AMD EPYC, Intel Xeon).", "random changes to structures, with no calculation: 10 s on 4 vCPUs (Intel Xeon).", "relaxations with a learned potential, and not DFT, 4 runs (144 atoms): 2 to 57 s each on one shared H100.", "r²SCAN+rVV10 relaxations of a coverage's candidates in our DFT code, with other functionals' single points, 3 runs (144 atoms): 650 to 3,915 s each on 16 vCPUs (Intel Xeon, Intel Xeon 6975P-C).", "r²SCAN+rVV10 relaxations of the surfaces that products leave behind, in our DFT code, with other functionals' single points (140 atoms): 1,282 s on 16 vCPUs (AMD EPYC 9755)."]}